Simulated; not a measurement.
{"formula": "PdS2", "space_group": "Pbca", "property": "the gap in a hybrid made for molecules, with unscreened exchange at long range", "method": {"name": "a long-range corrected hybrid, starting from the crystal as relaxed in r²SCAN", "program": "dft", "settings": {"hybrid": "LC-wPBE"}, "run_in": "LC-ωPBE", "as_run": ["The DFT code calculated the crystal as relaxed in r²SCAN, with no atom moved, in LC-ωPBE, which has no exact exchange at short range and 100% at long range, on PBE."], "in_general": "CAM-B3LYP (Yanai et al., 2004) and LC-ωPBE (Vydrov and Scuseria, 2006) lack a crystal's screening. Spin–orbit coupling and zero-point motion are left out. Allowing for those, in our tests CAM-B3LYP's gaps were 1 to 3 eV too wide in semiconductors and main-group oxides, and LC-ωPBE's 4 to 5, reaching 5 and 7 with partly filled d shells. CAM-B3LYP was within about 1 eV in alkali halides and alkaline-earth fluorides. The DFT code gives the levels and the moments. Our own scripts find the band edges, taking levels between the k-mesh's points from a like hybrid of shorter range."}, "notes": ["The DFT code calculated the crystal as relaxed in r²SCAN, with no atom moved, in LC-ωPBE, which has no exact exchange at short range and 100% at long range, on PBE."], "values": {"band_gap_by_LC-ωPBE_in_eV": 6.05}, "structure": {"cell": {"a": 5.48, "b": 5.568, "c": 7.89}, "sites": [["Pd", "4a", 0, 0, 0], ["S", "8c", 0.1048, 0.1106, 0.4213]], "relaxed_in": "r²SCAN", "starting_structure": "a measured one from the Crystallography Open Database"}, "notes_on_the_results": {"notes": ["Band gap (LC-ωPBE): 6.05 eV, indirect, from Γ to a point near k = (0.4, 0.46, 0). The least direct gap is 6.86 eV, at a point near k = (0.27, 0.01, 0). r²SCAN's own gap is 0.37 eV, and its least direct gap is 1.20 eV. Here k is in the reciprocal axes of the conventional cell."]}, "run_times": {"this_calculation": ["LC-ωPBE single point (12 atoms, 64 k-points): 79 s on 16 vCPUs (AMD EPYC).", "The DFT code, double-range-separated hybrid single point with band energies (12 atoms, 64 k-points, bands at 5 k-points): 98 s on 16 vCPUs (AMD EPYC).", "Together these used 47 vCPU-minutes."]}}